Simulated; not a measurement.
{"formula": "TlAgInCl6", "space_group": "C2", "property": "Bader charges", "method": {"name": "r²SCAN+rVV10, with Bader's analysis of the density", "program": "our DFT code", "known_error": "In our tests on over 100 crystals, our DFT code's and VASP's mean charges of an element differed by 0.01 e in the median, and by about 0.3 e at most, in perchlorates, where our DFT code's match a calculation with all the electrons."}, "notes": ["Sites are numbered by element in the order of the structure's list, and are given only where an element's atoms differ by 0.05 e or more.", "A Bader charge is not an oxidation state: in a salt it's usually smaller, and in an alloy it also counts how the atoms share the space.", "Our own script averages the atoms' charges, and gives any maximum of the density on a bond between two like atoms of a non-metal or metalloid to those atoms.", "The values leave out spin–orbit coupling.", "The remaining notes are on the crystal's structure and ground state.", "Without a U, the gap in r²SCAN+rVV10 of a compound with moments on an open d shell can be several times too narrow.", "r²SCAN+rVV10 can choose the wrong magnetic order, or give one to a crystal that really has none."], "structure": {"cell": {"a": 6.931, "b": 11.058, "c": 6.703, "beta": 94.32}, "sites": [["Tl", "2a", 0, 0, 0], ["Ag", "2b", 0, 0.6783, 0.5], ["In", "2b", 0, 0.3343, 0.5], ["Cl", "4c", 0.1274, 0.5131, 0.72], ["Cl", "4c", 0.1722, 0.1978, 0.7428], ["Cl", "4c", 0.196, 0.8332, 0.6957]], "relaxed_in": "r²SCAN+rVV10", "starting_structure": "a calculated one from the Alexandria database"}, "values": {"mean_charges_e": {"Tl": 0.81, "Ag": 0.85, "In": 1.74, "Cl": -0.57}, "charges_of_unlike_sites_e": {"Cl1": -0.53, "Cl2": -0.62, "Cl3": -0.55}, "mean_basin_volumes_Å3": {"Tl": 31.2, "Ag": 16.9, "In": 13.8, "Cl": 31.4}}, "ground_state": {"method": "r²SCAN+rVV10", "program": "our DFT code", "energy_above_hull_meV_per_atom": 59, "magnetic_order": "antiferromagnetic"}, "notes_on_the_results": {"notes": ["The basins leave out 2% of the cell, where the density is under 0.001 electrons per bohr³."]}, "run_times": {"this_property": ["Our DFT code, r²SCAN+rVV10 single point with Bader charges (18 atoms, 96 k-points, spin-polarised): 1.9 min on 16 vCPUs (Intel Xeon)."]}}